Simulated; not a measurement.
{"formula": "NaHSeO4", "space_group": "P2_1/c", "property": "refractive index and optical absorption", "method": {"name": "r²SCAN by independent particles, moved to HSE06's gap, without excitons, local fields, phonons or spin–orbit coupling", "program": "dft", "known_error": "In our tests on 54 crystals with direct gaps over 1.2 eV, it missed the refractive index measured below the gap by 3% on average, while Abbe numbers were about a quarter too high, and absorption near the edge was often only half the measured."}, "notes": ["The remaining notes are on the crystal's structure and ground state.", "The gap in r²SCAN is typically 20 to 30% too narrow, by our tests."], "structure": {"cell": {"a": 5.283, "b": 7.899, "c": 9.34, "beta": 111.83}, "sites": [["Na", "4e", -0.0028, 0.0019, 0.2954], ["H", "4e", 0.3731, 0.0366, 0.1317], ["Se", "4e", 0.4151, 0.7252, 0.5619], ["O", "4e", 0.2294, 0.6086, 0.0484], ["O", "4e", 0.2683, 0.2456, 0.8232], ["O", "4e", 0.2714, 0.5677, 0.6393], ["O", "4e", 0.3808, 0.6552, 0.3907]], "relaxed_in": "r²SCAN", "starting_structure": "a measured one from the Crystallography Open Database"}, "values": {"refractive_index_at_long_wavelengths": 1.6, "electronic_permittivity": 2.57, "refractive_index_at_589_nm": 1.62, "refractive_index_at_589_nm_by_polarisation": {"at 8° from c": 1.61, "along b": 1.61, "nearly perpendicular to the bc plane": 1.63}, "birefringence_at_long_wavelengths": 0.024, "birefringence_at_589_nm": 0.024, "abbe_number": 54, "onset_of_direct_absorption_at_1_per_μm_eV": 6.31, "onset_above_band_gap_eV": 0.47, "onset_of_direct_absorption_at_10_per_μm_eV": 6.91, "direct_absorption_at_589_nm_per_μm": 0, "efficiency_of_an_ideal_solar_cell_0.5_μm_thick_by_direct_absorption_percent": 0.0}, "ground_state": {"method": "r²SCAN", "program": "dft", "energy_above_hull_meV_per_atom": 0, "magnetic_order": "none"}, "notes_on_the_results": {"notes": ["Every transition is moved up by 1.32 eV, which makes the least direct gap 5.86 eV, as in HSE06. The band gap in HSE06 is 5.84 eV, and without phonons nothing is absorbed between the two.", "The transition across r²SCAN's least direct gap, at Γ, is forbidden or nearly so: its Kane energy 2|p|²/m is under 0.01 eV. The first transition at that point whose mean Kane energy is 1 eV or more lies 0.67 eV higher.", "Direct absorption that is under 1 per μm, but can still matter in a thick piece, begins at the least direct gap of 5.86 eV.", "Some polarisation reaches 1 per μm at 6.22 eV, and at 6.51 eV all of them do, a spread of 0.29 eV. The first polarisation lies along b and the last at 38° from c, 90° apart.", "Up to 13 eV, the mean ε₂, smoothed, has peaks of 2.2 at 8.5 eV, 2.8 at 9.7 eV, 3.2 at 10.8 eV and 2.8 at 11.9 eV.", "The onsets share the error of HSE06's gap. In our tests on crystals other than halides to which it gave 4 to 6 eV, HSE06 missed 14 measured band gaps by 0.4 eV on average, nearly always too narrow, and 28 edges of absorption by as much, either way."]}, "run_times": {"this_property": ["HSE06 single point with band energies (28 atoms, 16 k-points, bands at 5 k-points): 33 s on 16 vCPUs (AMD EPYC).", "r²SCAN single point with independent-particle optics, 2 runs (28 atoms, 54 k-points): 13 s (1 k-point for the optics, 51 empty bands) and 3.5 min (80 empty bands) on 16 vCPUs (AMD EPYC).", "Together these used 68 vCPU-minutes."]}}